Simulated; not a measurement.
{"series": "Core levels of the products of the adsorption of B2H6 on bare oxides", "what_changes": "the oxide", "about": "These values are gathered from the members' own records, and the series may have further members that aren't given here. A pair of members is compared in the methods that have both. The methods disagree on it if two put it in opposite orders, each by more than any stated margin, and it's otherwise too close to tell if one is within that margin. Signs are counted likewise. A percentage is null where the mean size is within the margin. Agreement between methods doesn't show that they're right.", "quantities": [{"quantity": "B 1s binding energy from the clean face's vacuum level, in eV", "methods_and_checks": ["Plane-wave PAW DFT in VASP 6.6.1, as the difference of total energies with and without a core hole, corrected on a surface for the hole's periodic images. Each functional takes the same structure, which r²SCAN+rVV10 in our DFT code relaxed, mostly from a learned potential's proposal. Each element's binding energies are tied to one measured line, so the functionals' agreement on their size shows little, and it's their changes between members that test them. The runs have a frozen core, and on our test molecules r²SCAN's 2p shifts of Al, Si, P and S were on average 6 to 7% larger than all-electron PySCF's, by up to 0.6 eV, and some metals' were off by as large a share or more. A small shift whose initial- and final-state parts nearly cancel can be off by a larger one. A member with unlike atoms of an element gives the sort that its note names. Unless the quantity names an element, that atom can be of another element from one member to the next, as the one that binds comes first. Outside metals each face has its own zero, its vacuum level, so a change of binding energy between faces includes that of their potentials, and spectra wouldn't show it as it stands. Members can differ in their site and coverage, and their own records have the known errors."], "members": [{"member": "bare MgO(100)", "note": "1s of B in B2H6, bonded to 3 H, and to O and 2 Mg of the surface; its sort is unchecked against measurements", "r²SCAN": 194.96, "HSE06": 194.78, "PBEsol": 195.11}, {"member": "bare Cu₂O(111)", "note": "1s of B in B2H6, bonded to 3 H, and to O of the surface; its own record has a doubt; its sort is unchecked against measurements. Its energy was slow to settle, probably as electrons drifted into a level that the hole pulls down, so every functional's value may include some or all of that transfer.", "r²SCAN": 195.07, "HSE06": 195.02, "PBEsol": 195.2}, {"member": "bare β-Ga₂O₃(010)", "note": "1s of B in B2H5, bonded to 3 H and B, and to O of the surface; its sort is unchecked against measurements", "r²SCAN": 197.4, "HSE06": 197.31, "PBEsol": 197.46}, {"member": "bare monoclinic ZrO₂(-111)", "note": "1s of B in B2H6, bonded to 3 H, and to O of the surface; its sort is unchecked against measurements", "r²SCAN": 195.44, "HSE06": 195.39, "PBEsol": 195.58}, {"member": "bare hexagonal La₂O₃(0001)", "note": "1s of B in B2H6, bonded to 3 H, and to O of the surface; its own record has a doubt; its sort is unchecked against measurements. Its energy was slow to settle, as La₂O₃'s is without a hole too.", "r²SCAN": 194.51, "HSE06": 194.42, "PBEsol": 194.66}, {"member": "bare monoclinic HfO₂(-111)", "note": "1s of B in B2H6, bonded to 3 H, and to O of the surface; its sort is unchecked against measurements", "r²SCAN": 195.71, "HSE06": 195.64, "PBEsol": 195.83}], "agreement": {"margin": 0.1, "all methods": {"on_each_member's_sign": {"agree": 6, "disagree": 0}, "on_each_pair's_order": {"agree": 14, "disagree": 0, "too_close_to_tell": 1}}, "HSE06 against r²SCAN": {"on_each_member's_sign": {"agree": 6, "disagree": 0}, "on_each_pair's_order": {"agree": 15, "disagree": 0}, "mean_difference": -0.0883, "mean_absolute_difference_as_percent_of_the_mean_size": 0.0, "mean_absolute_difference_in_changes_between_members_as_percent_of_their_mean_size": 4.6}, "PBEsol against r²SCAN": {"on_each_member's_sign": {"agree": 6, "disagree": 0}, "on_each_pair's_order": {"agree": 14, "disagree": 0, "too_close_to_tell": 1}, "mean_difference": 0.125, "mean_absolute_difference_as_percent_of_the_mean_size": 0.1, "mean_absolute_difference_in_changes_between_members_as_percent_of_their_mean_size": 3.2}}}, {"quantity": "shift from free B2H6's B bonded to 4 H and B, in eV", "methods_and_checks": ["Plane-wave PAW DFT in VASP 6.6.1, as the difference of total energies with and without a core hole, corrected on a surface for the hole's periodic images. Each functional takes the same structure, which r²SCAN+rVV10 in our DFT code relaxed, mostly from a learned potential's proposal. Each element's binding energies are tied to one measured line, so the functionals' agreement on their size shows little, and it's their changes between members that test them. The runs have a frozen core, and on our test molecules r²SCAN's 2p shifts of Al, Si, P and S were on average 6 to 7% larger than all-electron PySCF's, by up to 0.6 eV, and some metals' were off by as large a share or more. A small shift whose initial- and final-state parts nearly cancel can be off by a larger one. A member with unlike atoms of an element gives the sort that its note names. Unless the quantity names an element, that atom can be of another element from one member to the next, as the one that binds comes first. Outside metals each face has its own zero, its vacuum level, so a change of binding energy between faces includes that of their potentials, and spectra wouldn't show it as it stands. Members can differ in their site and coverage, and their own records have the known errors."], "members": [{"member": "bare MgO(100)", "note": "1s of B in B2H6, bonded to 3 H, and to O and 2 Mg of the surface; counted from free B2H6's B bonded to 4 H and B; its sort is unchecked against measurements", "r²SCAN": -1.84, "HSE06": -1.86, "PBEsol": -1.9}, {"member": "bare Cu₂O(111)", "note": "1s of B in B2H6, bonded to 3 H, and to O of the surface; counted from free B2H6's B bonded to 4 H and B; its own record has a doubt; its sort is unchecked against measurements. Its energy was slow to settle, probably as electrons drifted into a level that the hole pulls down, so every functional's value may include some or all of that transfer.", "r²SCAN": -1.73, "HSE06": -1.63, "PBEsol": -1.81}, {"member": "bare β-Ga₂O₃(010)", "note": "1s of B in B2H5, bonded to 3 H and B, and to O of the surface; counted from free B2H6's B bonded to 4 H and B; its sort is unchecked against measurements", "r²SCAN": 0.6, "HSE06": 0.67, "PBEsol": 0.45}, {"member": "bare monoclinic ZrO₂(-111)", "note": "1s of B in B2H6, bonded to 3 H, and to O of the surface; counted from free B2H6's B bonded to 4 H and B; its sort is unchecked against measurements", "r²SCAN": -1.36, "HSE06": -1.25, "PBEsol": -1.43}, {"member": "bare hexagonal La₂O₃(0001)", "note": "1s of B in B2H6, bonded to 3 H, and to O of the surface; counted from free B2H6's B bonded to 4 H and B; its own record has a doubt; its sort is unchecked against measurements. Its energy was slow to settle, as La₂O₃'s is without a hole too.", "r²SCAN": -2.29, "HSE06": -2.22, "PBEsol": -2.34}, {"member": "bare monoclinic HfO₂(-111)", "note": "1s of B in B2H6, bonded to 3 H, and to O of the surface; counted from free B2H6's B bonded to 4 H and B; its sort is unchecked against measurements", "r²SCAN": -1.09, "HSE06": -1.0, "PBEsol": -1.18}], "agreement": {"margin": 0.1, "all methods": {"on_each_member's_sign": {"agree": 6, "disagree": 0}, "on_each_pair's_order": {"agree": 14, "disagree": 0, "too_close_to_tell": 1}}, "HSE06 against r²SCAN": {"on_each_member's_sign": {"agree": 6, "disagree": 0}, "on_each_pair's_order": {"agree": 15, "disagree": 0}, "mean_difference": 0.07, "mean_absolute_difference_as_percent_of_the_mean_size": 5.2, "mean_absolute_difference_in_changes_between_members_as_percent_of_their_mean_size": 4.5}, "PBEsol against r²SCAN": {"on_each_member's_sign": {"agree": 6, "disagree": 0}, "on_each_pair's_order": {"agree": 14, "disagree": 0, "too_close_to_tell": 1}, "mean_difference": -0.0833, "mean_absolute_difference_as_percent_of_the_mean_size": 5.6, "mean_absolute_difference_in_changes_between_members_as_percent_of_their_mean_size": 3.5}}}, {"quantity": "shift from the substrate's own line, of a surface atom that the species has changed, in eV", "methods_and_checks": ["Plane-wave PAW DFT in VASP 6.6.1, as the difference of total energies with and without a core hole, corrected on a surface for the hole's periodic images. Each functional takes the same structure, which r²SCAN+rVV10 in our DFT code relaxed, mostly from a learned potential's proposal. Each element's binding energies are tied to one measured line, so the functionals' agreement on their size shows little, and it's their changes between members that test them. The runs have a frozen core, and on our test molecules r²SCAN's 2p shifts of Al, Si, P and S were on average 6 to 7% larger than all-electron PySCF's, by up to 0.6 eV, and some metals' were off by as large a share or more. A small shift whose initial- and final-state parts nearly cancel can be off by a larger one. A member with unlike atoms of an element gives the sort that its note names. Unless the quantity names an element, that atom can be of another element from one member to the next, as the one that binds comes first. Outside metals each face has its own zero, its vacuum level, so a change of binding energy between faces includes that of their potentials, and spectra wouldn't show it as it stands. Members can differ in their site and coverage, and their own records have the known errors."], "members": [{"member": "bare MgO(100)", "note": "2p3/2 of surface Mg bonded to 5 O, and to B of the species; its sort is unchecked against measurements", "r²SCAN": 0.77, "HSE06": 0.8, "PBEsol": 0.75}, {"member": "bare Cu₂O(111)", "note": "2p3/2 of surface Cu bonded to 2 H and O, and to B of the species; its own record has a doubt; its sort is unchecked against measurements", "r²SCAN": 0.49, "HSE06": 0.47, "PBEsol": 0.5}, {"member": "bare β-Ga₂O₃(010)", "note": "1s of surface O bonded to 2 Ga, and to B of the species; its sort is unchecked against measurements", "r²SCAN": 1.55, "HSE06": 1.58, "PBEsol": 1.55}, {"member": "bare monoclinic ZrO₂(-111)", "note": "3d5/2 of surface Zr bonded to 6 O and 2 H, and to B of the species; its sort is unchecked against measurements", "r²SCAN": 0.07, "HSE06": 0.07, "PBEsol": 0.04}, {"member": "bare hexagonal La₂O₃(0001)", "note": "1s of surface O bonded to 3 La, and to B of the species; its own record has a doubt; its sort is unchecked against measurements. Its energy was slow to settle, as La₂O₃'s is without a hole too.", "r²SCAN": 1.78, "HSE06": 1.82, "PBEsol": 1.64}, {"member": "bare monoclinic HfO₂(-111)", "note": "4f7/2 of surface Hf bonded to 6 O and 2 H, and to B of the species; its sort is unchecked against measurements", "r²SCAN": 0.11, "HSE06": 0.12, "PBEsol": 0.08}], "agreement": {"margin": 0.1, "all methods": {"on_each_member's_sign": {"agree": 4, "disagree": 0, "too_close_to_tell": 2}, "on_each_pair's_order": {"agree": 13, "disagree": 0, "too_close_to_tell": 2}}, "HSE06 against r²SCAN": {"on_each_member's_sign": {"agree": 5, "disagree": 0, "too_close_to_tell": 1}, "on_each_pair's_order": {"agree": 14, "disagree": 0, "too_close_to_tell": 1}, "mean_difference": 0.015, "mean_absolute_difference_as_percent_of_the_mean_size": 2.7, "mean_absolute_difference_in_changes_between_members_as_percent_of_their_mean_size": 3.1}, "PBEsol against r²SCAN": {"on_each_member's_sign": {"agree": 4, "disagree": 0, "too_close_to_tell": 2}, "on_each_pair's_order": {"agree": 13, "disagree": 0, "too_close_to_tell": 2}, "mean_difference": -0.035, "mean_absolute_difference_as_percent_of_the_mean_size": 4.8, "mean_absolute_difference_in_changes_between_members_as_percent_of_their_mean_size": 6.5}}}]}